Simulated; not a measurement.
{"formula": "SrBi2Ta2O9", "space_group": "Cmc2_1", "property": "electronic permittivity and Born charges", "method": {"name": "HSE06 perturbation theory, with the ions held, on the structure from r²SCAN", "program": "dft", "known_error": "In our tests of HSE06 on 19 crystals without moments, the electronic permittivity was typically 2% from the measured one, and at worst 35% too low."}, "notes": ["The indices and the reflectance, at normal incidence, hold well below the gap and above the vibrations, and the polarisability is by Clausius and Mossotti's relation. A single permittivity is a mean over directions, and the single index and the reflectance follow from the mean electronic permittivity. The principal indices are listed lowest first, and the birefringence is their spread.", "Tensors have x along a and y in the plane of a and b, and a Born tensor is that of the atom at its site's listed position, with a row for each direction of the field. An element's sites are numbered in the structure's order.", "The structure's stability wasn't tested in HSE06.", "The values leave out spin–orbit coupling."], "structure": {"cell": {"a": 25.135, "b": 5.552, "c": 5.558}, "sites": [["Sr", "4a", 0, 0.2479, 0], ["Bi", "8b", 0.1999, 0.2819, 0.0868], ["Ta", "8b", 0.0833, 0.2521, 0.497], ["O", "4a", 0, 0.2068, 0.4828], ["O", "8b", 0.0675, 0.491, 0.7453], ["O", "8b", 0.0836, 0.0133, 0.2252], ["O", "8b", 0.1567, 0.3169, 0.4772], ["O", "8b", 0.2502, 0.0203, 0.2955]], "relaxed_in": "r²SCAN", "starting_structure": "a measured one from the Crystallography Open Database"}, "values": {"electronic_permittivity": 4.87, "refractive_index": 2.21, "principal_refractive_indices": [2.184, 2.219, 2.219], "birefringence": 0.035, "reflectance_below_the_gap": 0.142, "electronic_polarisability_Å3_per_formula_unit": 26.1, "electronic_permittivity_tensor": [[4.77, 0, 0], [0, 4.92, 0], [0, 0, 4.92]], "born_charges_e": [{"site": "Sr", "mean": 2.57, "tensor": [[2.62, 0, 0], [0, 2.57, 0], [0, -0.1, 2.51]]}, {"site": "Bi", "mean": 4.45, "tensor": [[3.85, -0.78, -0.46], [-0.47, 4.64, -0.27], [-0.08, -0.47, 4.86]]}, {"site": "Ta", "mean": 7.58, "tensor": [[7.61, 0.44, -0.31], [0.28, 7.71, 0.09], [-0.23, -0.25, 7.42]]}, {"site": "O1", "mean": -3.09, "tensor": [[-5.17, 0, 0], [0, -2.09, -0.03], [0, 0.02, -2.0]]}, {"site": "O2", "mean": -2.97, "tensor": [[-1.81, 0.11, 0.14], [0.09, -3.51, -1.78], [0.12, -1.86, -3.57]]}, {"site": "O3", "mean": -3.1, "tensor": [[-1.67, 0.04, 0.07], [-0.02, -3.93, -2.2], [-0.08, -2.22, -3.71]]}, {"site": "O4", "mean": -2.96, "tensor": [[-4.42, -1.06, 0.77], [-1.02, -2.17, -0.2], [0.41, -0.36, -2.28]]}, {"site": "O5", "mean": -2.74, "tensor": [[-2.28, 0.32, -0.37], [0.68, -2.97, 0.16], [-0.33, -0.24, -2.97]]}]}, "measured": ["Measured: electronic permittivity 5.3.", "Measured on SrBi2Ta2O9 (Cmc21): refractive index 2.25 (film, at 1064 nm)."], "ground_state": {"method": "r²SCAN", "program": "dft", "energy_above_hull_meV_per_atom": 0, "magnetic_order": "none"}, "notes_on_the_results": {"notes": ["The field's k-mesh was a little too coarse. So the response is corrected by two thirds of the change that r²SCAN shows from that mesh to a converged one, since HSE06's electronic permittivity changed by about that share in our tests. Uncorrected, its mean is 4.86.", "The remaining notes are on the crystal's structure and ground state.", "Without spin–orbit coupling, a wide gap in r²SCAN of an oxide of Bi is typically within about 10% of the measured edge of absorption."]}, "run_times": {"this_property": ["HSE06 single point (28 atoms, 20 k-points): 74 s on 16 vCPUs (AMD EPYC).", "HSE06 DFPT permittivity and Born charges with their ground state (28 atoms, 20 k-points): 30 min on 16 vCPUs (Intel Xeon).", "r²SCAN DFPT permittivity and Born charges with their ground state, 2 runs (28 atoms): 88 s (20 k-points) and 5.9 min (48 k-points, 96-point k-mesh for the field's response in a reduced basis) on 16 vCPUs (AMD EPYC).", "Together these used 10 vCPU-hours."]}}